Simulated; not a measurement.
{"formula": "Ba3YRhO6", "space_group": "R-3c", "property": "refractive index and optical absorption", "method": {"name": "r²SCAN by independent particles, moved to HSE06's gap, without excitons, local fields, phonons or spin–orbit coupling", "program": "dft", "known_error": "In our tests on 54 crystals with direct gaps over 1.2 eV, it missed the refractive index measured below the gap by 3% on average, while Abbe numbers were about a quarter too high, and absorption near the edge was often only half the measured."}, "notes": ["If this gap lies between the filled and the empty d levels of Rh, excitations within that shell can absorb light far below it.", "The onsets share the error of HSE06's gap. In our tests on 13 compounds of Ru, Rh or Os without moments, to which it gave under 2.3 eV, HSE06's gap was always wider than the measured one, by 0.35 eV on average.", "Coordinates of k are in the reciprocal axes of the conventional cell.", "The remaining notes are on the crystal's structure and ground state.", "In our tests on compounds of Rh, Ir, Pd, Pt or Au with oxygen or a halogen, the gap in r²SCAN was typically 30 to 50% narrower than HSE06's, which may itself be too wide."], "values": {"refractive_index_at_long_wavelengths": 2.1, "electronic_permittivity": 4.4, "refractive_index_at_589_nm": 2.15, "refractive_index_at_589_nm_by_polarisation": {"across c": 2.12, "along c": 2.23}, "birefringence_at_long_wavelengths": 0.099, "birefringence_at_589_nm": 0.114, "abbe_number": 26, "onset_of_direct_absorption_at_1_per_μm_eV": 3.93, "onset_above_band_gap_eV": 0.07, "onset_of_direct_absorption_at_10_per_μm_eV": 4.15, "direct_absorption_at_589_nm_per_μm": 0, "efficiency_of_an_ideal_solar_cell_0.5_μm_thick_by_direct_absorption_percent": 0.1}, "structure": {"cell": {"a": 10.295, "c": 11.566}, "sites": [["Ba", "18e", 0.3677, 0, 0.25], ["Y", "6a", 0, 0, 0.25], ["Rh", "6b", 0, 0, 0], ["O", "36f", 0.0187, 0.1684, 0.3864]], "relaxed_in": "r²SCAN", "starting_structure": "a guess, made by putting other elements into another crystal's structure, and relaxing or resizing it with learned potentials"}, "ground_state": {"method": "r²SCAN", "program": "dft", "energy_above_hull_meV_per_atom": 0, "magnetic_order": "none"}, "notes_on_the_results": {"notes": ["Every transition is moved up by 1.35 eV, which makes the least direct gap 3.93 eV, as in HSE06. The band gap in HSE06 is 3.86 eV, and without phonons nothing is absorbed between the two.", "The transition across r²SCAN's least direct gap, at a point near k = (0.19, 0.19, 0), is weak: its Kane energy 2|p|²/m is 0.06 eV, as a mean over polarisations (0.00 across c and 0.18 along c). The first transition at that point whose mean Kane energy is 1 eV or more lies 1.95 eV higher.", "The polarisations' onsets lie close together: their spread, from where one reaches 1 per μm to where all do, is 0.03 eV.", "Up to 11 eV, the mean ε₂, smoothed, has 5 peaks, of which the lowest in energy and the most prominent are 1.2 at 4.2 eV, 6.0 at 5.9 eV, 7.1 at 7.1 eV and 5.2 at 9.8 eV."]}, "run_times": {"this_property": ["HSE06 single point with band energies (22 atoms, 32 k-points, bands at 4 k-points): 45 s on 16 vCPUs (AMD EPYC).", "r²SCAN single point with independent-particle optics, 2 runs (22 atoms, 54 k-points): 28 s (1 k-point for the optics, 87 empty bands) and 22 min (123 empty bands) on 4 vCPUs (AMD EPYC).", "Together these used 1.7 vCPU-hours."]}}